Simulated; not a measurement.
{"film": "amorphous In–Ga–Zn oxide (In:Ga:Zn = 1:3:6)", "defect": "an oxygen vacancy", "method": "Plane-wave PAW DFT in VASP 6.6.1, with the potentials In_d, Ga_d_GW, Zn, O and H, at 450 eV, in a periodic amorphous cell of about 72 metal atoms, made self-consistent at the one k-point (¼, ¼, ¼). Each run begins with a rough one in PBEsol, which in a charged cell gives a BRMIX warning, as it starts from neutral atoms. Every run is a single point at a structure that r²SCAN relaxed in our DFT code, in a cell that a learned potential had quenched. A defect's structure is a minimum from a search about one site. It needn't be the lowest there, nor its charge the stable one. The cell has one defect for about 100 O, and a uniform background cancels any charge. Its O are matched to the perfect film's by the least movement, which also names any vacant site, and a distance from the defect is from the nearest of that site and its H. The O K edge is the absorption of X-rays by one O's 1s electron, in the dipole approximation, as the mean of three polarisations. The cell is made self-consistent, without spin, with a whole 1s electron or half of one taken from that O and from the cell, in the meta-GGA r²SCAN or LAK. With that density held, the empty levels are found at four special k-points. A line's energy is its level, plus the cost in total energy of the whole hole in the same functional, plus one constant for each method, which puts crystalline ZnO's highest peak at 537.6 eV, the median of seven published spectra, which span 1.1 eV. Lines are Gaussians, 1 eV wide at half height, and there are no vibrations or excitations of a second electron. Everything is for 528 to 548 eV. The edge is where the cross-section first reaches 0.25 Mb, the mean energy is weighted by it, and a peak is a maximum that stands out by 3% of the highest. An initial-state shift is the depth of r²SCAN's 1s level with no hole, less the mean in the perfect cell. For that, the levels of the half of the atoms that lie furthest from the defect are aligned with the perfect cell's. The O is the hydroxyl's, or at a vacancy the one within 4 Å whose level the vacancy changes most, up or down. It's compared with the O at the same site of the perfect film. A film's spectrum would be the mean over all its O. The initial-state shifts aren't corrected for the charged defect's periodic images or background. In, Ga and Zn count as bonded to O within 2.65, 2.35 and 2.5 Å, and to H within 2.45, 2.2 and 2.25, and H to O within 1.3.", "film's_making": "The film is modelled by 8 cubic, periodic and stoichiometric cells of 154 atoms, with no surface and no hydrogen of their own. A learned potential cooled each from a melt, at 10 K/ps from 1,900 to 700 K, at no pressure. r²SCAN relaxed the cells to zero pressure, though a cube keeps a shear stress of about 1 GPa, and aged them: it put a vacancy (neutral, and +2) or a proton at each O, or a hydride beside each metal atom, relaxed, undid that and relaxed again, and kept any form that was over 0.04 eV lower with no O–O or metal–metal bond. A wider search can still find lower ones. A sputtered or ALD film isn't made so, and its structure may differ.", "known_errors": "At three sites in r²SCAN with a whole hole, a 3×3×3 mesh in place of the four k-points changed the cross-section by 1% on average, and moved the edge and peaks by at most 0.1 eV, though a faint peak can come or go. No larger cell was tried, and no second code has repeated a spectrum.", "lab_check": "Six measured peaks of crystalline β-Ga₂O₃, In₂O₃ and Mg(OH)₂ were compared with our nearest ones. On the scale that we had fixed beforehand, from the highest peaks of ZnO and MgO, r²SCAN's with a whole hole were 1.0 eV off on average, or 30% of the peaks' spacing, which misses our bar of 15%. That matched different peaks of MgO, so after seeing the spectra we set the scale here on ZnO alone. On it the miss is 0.5 eV (15%) with a whole hole in either functional, which is no fresh test. Half a hole does as well on the oxides, but gives no separate first peak in the hydroxide. The heights weren't checked, and we found no measured spectrum of a film like these or of a defect.", "series": "O K edges: oxygen vacancies in amorphous In–Ga–Zn oxide (In:Ga:Zn = 1:3:6)", "cell": {"name": "cell 5, site 132", "atoms_with_no_defect": "In7 Ga21 Zn42 O84", "side_Å": 12.36, "film's_density_g/cm³": 5.44}, "charge": "+2", "metals_about_the_vacant_site_in_the_perfect_film": "InGaZn2", "atoms_within_4_Å_of_the_defect_or_described_below,_by_their_numbers_in_this_cell,_xyz_in_Å": "the vacant site: 0.00 0.00 0.00; O 76: -1.14 1.11 1.31; Ga 26: -0.46 -0.42 2.08; Zn 62: -1.22 -1.70 -0.72; Zn 50: -0.21 1.22 -1.90; O 121: -0.70 -0.64 -2.25; O 109: -0.97 -1.92 1.24; In 6: 2.19 0.99 0.69; O 82: 1.46 -0.60 1.96; O 150: 1.85 1.10 -1.34; Zn 54: -2.78 0.77 0.10; O 152: -2.02 1.67 -1.38; O 105: -3.09 -1.16 -0.40; Ga 12: -0.51 2.70 2.03; O 98: 1.30 2.53 1.90; O 116: 3.16 -1.30 -0.43; Zn 48: 2.50 -2.15 1.14; Zn 55: 0.43 -1.36 -3.55; O 101: -0.91 -3.61 -1.09; O 148: -0.59 -0.36 3.90", "O": "atom 82", "is": "the most changed O within 4 Å", "neighbours_(and_how_many_O_each_metal_has)": "Ga at 1.94 Å (4 O), Zn at 2.00 Å (5 O), Zn at 2.03 Å (4 O), In at 2.17 Å (5 O)", "from_the_defect_Å": 2.52, "in_the_perfect_film": "Zn at 1.92 Å (4 O), Zn at 1.97 Å (4 O), Ga at 2.03 Å (5 O), In at 2.23 Å (6 O)", "moved_from_there_Å": 0.26, "initial-state_shift_in_r²SCAN_eV": 0.94, "of_which_the_change_from_the_perfect_film_eV": 0.74, "absorption_in_the_perfect_film": {"cross-section_in_Mb_at_every_0.5_eV_from_528_eV": {"r²SCAN, whole hole": "0.00 0.00 0.00 0.00 0.00 0.00 0.01 0.05 0.14 0.33 0.65 0.95 1.09 1.16 1.03 0.89 0.85 0.76 0.67 0.67 0.71 0.68 0.59 0.55 0.52 0.51 0.53 0.51 0.49 0.51 0.50 0.46 0.39 0.33 0.31 0.32 0.33 0.33 0.33 0.35 0.39", "r²SCAN, half a hole": "0.00 0.00 0.00 0.00 0.00 0.01 0.04 0.10 0.19 0.34 0.58 0.83 1.04 1.12 1.06 1.02 0.98 0.92 0.89 0.91 0.90 0.80 0.72 0.69 0.65 0.65 0.64 0.63 0.65 0.65 0.63 0.55 0.45 0.40 0.40 0.39 0.39 0.38 0.40 0.44 0.44", "LAK, whole hole": "0.00 0.00 0.00 0.00 0.00 0.00 0.01 0.06 0.17 0.36 0.67 0.94 1.08 1.14 0.98 0.85 0.80 0.71 0.63 0.64 0.67 0.64 0.58 0.53 0.50 0.49 0.51 0.48 0.47 0.50 0.50 0.47 0.39 0.32 0.31 0.31 0.32 0.33 0.33 0.35 0.39"}, "peaks_in_eV_(and_Mb)": {"r²SCAN, whole hole": "534.5 (1.16), 538.1 (0.71)", "r²SCAN, half a hole": "534.4 (1.12)", "LAK, whole hole": "534.4 (1.14), 538.0 (0.67), 542.7 (0.50)"}, "edge_eV": {"r²SCAN, whole hole": 532.31, "r²SCAN, half a hole": 532.23, "LAK, whole hole": 532.25}, "mean_energy_eV": {"r²SCAN, whole hole": 538.62, "r²SCAN, half a hole": 538.89, "LAK, whole hole": 538.59}}, "absorption_with_the_defect": {"cross-section_in_Mb_at_every_0.5_eV_from_528_eV": {"r²SCAN, whole hole": "0.00 0.00 0.00 0.00 0.00 0.00 0.00 0.03 0.10 0.34 0.66 0.93 1.02 0.96 1.01 1.01 0.94 0.93 0.85 0.78 0.76 0.74 0.77 0.70 0.55 0.48 0.43 0.36 0.33 0.36 0.39 0.41 0.39 0.36 0.33 0.31 0.29 0.30 0.32 0.33 0.36", "r²SCAN, half a hole": "0.00 0.00 0.00 0.00 0.00 0.00 0.02 0.06 0.18 0.35 0.58 0.85 0.92 0.94 1.01 1.01 1.04 1.04 1.03 1.05 1.02 1.01 0.99 0.85 0.75 0.70 0.56 0.45 0.45 0.49 0.51 0.50 0.47 0.43 0.38 0.35 0.34 0.35 0.36 0.39 0.43", "LAK, whole hole": "0.00 0.00 0.00 0.00 0.00 0.00 0.01 0.03 0.13 0.39 0.71 0.93 0.96 0.92 0.99 0.98 0.90 0.89 0.80 0.73 0.73 0.71 0.73 0.67 0.53 0.46 0.42 0.36 0.33 0.34 0.38 0.40 0.39 0.36 0.32 0.30 0.29 0.30 0.32 0.33 0.36"}, "peaks_in_eV_(and_Mb)": {"r²SCAN, whole hole": "533.9 (1.02), 535.2 (1.03), 543.4 (0.41)", "r²SCAN, half a hole": "537.5 (1.05), 543.0 (0.51)", "LAK, whole hole": "533.8 (0.98), 535.2 (1.01), 543.6 (0.40)"}, "edge_eV": {"r²SCAN, whole hole": 532.36, "r²SCAN, half a hole": 532.22, "LAK, whole hole": 532.27}, "mean_energy_eV": {"r²SCAN, whole hole": 538.46, "r²SCAN, half a hole": 538.76, "LAK, whole hole": 538.43}}, "change_from_the_perfect_film_eV": {"edge": {"r²SCAN, whole hole": 0.04, "r²SCAN, half a hole": -0.01, "LAK, whole hole": 0.02}, "mean energy": {"r²SCAN, whole hole": -0.16, "r²SCAN, half a hole": -0.12, "LAK, whole hole": -0.16}}, "run_times": ["r²SCAN ground state, with core levels and field gradients, in VASP, 2 runs (153 to 154 atoms): 441 to 549 s each on 16 vCPUs (AMD EPYC, Intel Xeon).", "r²SCAN single point with a core hole, and its absorption at that density, in VASP, 2 runs (153 to 154 atoms): 1,854 to 2,044 s each on 16 vCPUs (AMD EPYC, Intel Xeon).", "r²SCAN single point with half a core hole, and its absorption at that density, in VASP, 2 runs (153 to 154 atoms): 1,452 to 2,007 s each on 16 vCPUs (AMD EPYC, Intel Xeon).", "LAK single point with a core hole, and its absorption at that density, in VASP, 2 runs (153 to 154 atoms): 1,756 to 1,966 s each on 16 vCPUs (AMD EPYC).", "LAK ground state, with core levels and field gradients, in VASP, 2 runs (153 to 154 atoms): 423 to 463 s each on 16 vCPUs (AMD EPYC, Intel Xeon)."]}